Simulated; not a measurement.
{"formula": "Ba2Bi2O5", "space_group": "P2_1/c", "property": "elastic stiffness", "method": {"name": "r²SCAN, from the stresses under strains of about 1% with the atoms relaxed, at 0 K", "program": "dft", "known_error": "In our tests of r²SCAN on semiconductors and insulators without moments, the bulk modulus was typically 6% from the measured one (167 crystals), and the shear modulus 4%, mostly too high (57)."}, "notes": ["The constants are the independent ones, in Voigt's notation, with x along a and y in the plane of a and b.", "The first three moduli are a polycrystal's, as Hill's means of Reuss's and Voigt's bounds, and they give the sound speeds and the Debye temperature. The hydrostatic bulk modulus is a single crystal's, in the limit of zero pressure. The minimum conductivity is Cahill's estimate of what vibrations alone would carry in the same solid fully disordered, at high temperature, and isn't the crystal's.", "An elastically stable crystal can still have unstable vibrations.", "The values leave out spin–orbit coupling.", "The remaining notes are on the crystal's structure and ground state.", "With spin–orbit coupling a gap in r²SCAN is usually too narrow, so it needn't be nearer the real one than the gap without."], "structure": {"cell": {"a": 7.415, "b": 7.545, "c": 6.166, "beta": 100.36}, "sites": [["Ba", "4e", 0.3662, 0.0758, 0.2245], ["Bi", "4e", 0.1295, 0.6199, 0.2298], ["O", "2a", 0, 0, 0], ["O", "4e", 0.3091, 0.7316, 0.961], ["O", "4e", 0.3139, 0.0875, 0.7569]], "relaxed_in": "r²SCAN", "starting_structure": "a calculated one from the Materials Project"}, "values": {"bulk_modulus_GPa": 48.4, "shear_modulus_GPa": 25.0, "young_modulus_GPa": 64.1, "poisson_ratio": 0.28, "elastically_stable": true, "elastic_constants_GPa": {"C11": 96.5, "C12": 40.1, "C13": 9.3, "C22": 129, "C23": 46.4, "C33": 65.4, "C44": 33.6, "C55": 18.9, "C66": 22.9, "C15": -6.8, "C25": -11.0, "C35": 6.4, "C46": -8.5}, "density_g_per_cm3": 7.56, "hydrostatic_bulk_modulus_GPa": 43.3, "bulk_modulus_bounds_GPa": [43.3, 53.6], "shear_modulus_bounds_GPa": [22.0, 28.1], "universal_anisotropy_index": 1.6, "bulk_over_shear_modulus": 1.93, "young_moduli_along_x_y_z_GPa": [83.1, 74.6, 42.5], "linear_compressibilities_along_x_y_z_per_TPa": [9.01, -0.43, 14.5], "longitudinal_sound_speed_km_per_s": 3.29, "transverse_sound_speed_km_per_s": 1.82, "mean_sound_speed_km_per_s": 2.03, "debye_temperature_K": 227, "minimum_lattice_thermal_conductivity_W_per_m_K": 0.54}, "ground_state": {"method": "r²SCAN", "program": "dft", "energy_above_hull_meV_per_atom": 0, "magnetic_order": "none"}, "notes_on_the_results": {"notes": ["The remaining notes are on the crystal's structure and ground state.", "Without spin–orbit coupling, a wide gap in r²SCAN of an oxide of Bi is typically within about 10% of the measured edge of absorption."]}, "run_times": {"this_property": ["r²SCAN relaxation in a fixed cell for the elastic constants, 9 runs (18 atoms, 60 k-points): from 15 s (4 steps) to 2.1 min (8 steps) on 16 vCPUs, summing to 9.3 min."]}}